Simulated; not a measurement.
{"formula": "NbCoNi2", "space_group": "Amm2", "property": "orbital make-up of the electronic states", "method": {"name": "r²SCAN, with Löwdin's projections of the states", "program": "our DFT code", "known_error": "In our tests on 61 crystals, our DFT code and VASP agreed within 0.05 eV on a centre and 1 point on a share nine times in ten, but another choice of orbitals often changes a share by 10 to 60% of itself, and typically moves a centre by 0.1 eV, or by 0.3 for an early metal's d and 0.7 for a metal's p."}, "notes": ["Our DFT code projects the states on free atoms' orbitals, made orthogonal by Löwdin's method, and our own script averages over energy, so counts and shares are approximate.", "A shell's centre is the mean energy of the middle 80% of its filled states, over all its element's atoms, and its marks are the means around their 10% and 90% points. Its count includes its share of the bonds, so a formally empty shell has one too.", "Energies are from the Fermi level, and states are counted down to −12 eV, or −17 for Nb 4d. A shell may have gaps between its marks, so its centre is a mean and needn't be a level. Weight in a distant band can pull a mark far out, and the centre too.", "Densities of states are of both spins, and are converged to about 5%, except beside narrow peaks and in dips. Those at the Fermi level are averaged over about 0.1 eV, so beside a steep edge they take in its tail.", "The rest of the states lies in shells that aren't named, such as most elements' outer s, or in no orbital, as between the atoms. Most metals' empty p shells aren't projected on, so their neighbours' counts and shares take in part of that weight.", "The remaining notes are on the crystal's structure and ground state.", "r²SCAN puts the magnetic metals Cr, Fe and Co too low in energy beside many of their compounds, so one that has been made can seem unstable, most of all where that element is among its competing phases.", "r²SCAN can give a metal moments that are too large, or that the real one lacks, and can choose the wrong order."], "structure": {"cell": {"a": 4.168, "b": 5.183, "c": 8.86}, "sites": [["Nb", "2a", 0, 0, 0], ["Nb", "2b", 0.5, 0, 0.3275], ["Co", "4d", 0, 0.2381, 0.7441], ["Ni", "2a", 0, 0, 0.5024], ["Ni", "2b", 0.5, 0, 0.8235], ["Ni", "4e", 0.5, 0.2392, 0.5835]], "relaxed_in": "r²SCAN", "starting_structure": "a guess, made by putting other elements into another crystal's structure, and relaxing or resizing it with learned potentials"}, "values": {"filled_shells": {"Nb 4d": {"electrons_per_atom": 4.4, "centre_eV": -3.4, "lower_mark_eV": -5.3, "upper_mark_eV": -1.2}, "Co 3d": {"electrons_per_atom": 7.9, "centre_eV": -2.19, "lower_mark_eV": -4.2, "upper_mark_eV": -0.8}, "Ni 3d": {"electrons_per_atom": 8.8, "centre_eV": -2.51, "lower_mark_eV": -4.2, "upper_mark_eV": -1.1}}, "states_at_the_fermi_level_per_eV_per_atom": 0.26, "mean_states_per_eV_per_atom_in_ranges_from_the_fermi_level": {"−1.5 to 0 eV": 1.19, "−0.3 to 0 eV": 0.27, "0 to 0.3 eV": 0.64, "0 to 1.5 eV": 0.91}, "shares_at_the_fermi_level_percent": {"Ni 3d": 39, "Co 3d": 25, "Nb 4d": 22, "the rest": 14}, "states_at_the_fermi_level_per_eV_per_atom_of_its_element": {"Nb 4d": 0.23, "Co 3d": 0.26, "Ni 3d": 0.2}}, "ground_state": {"method": "r²SCAN", "program": "our DFT code", "energy_above_hull_meV_per_atom": 13, "magnetic_order": "antiferromagnetic"}, "notes_on_the_results": {"notes": ["Within 1.5 eV of the Fermi level the density of states, per eV and atom and averaged over about 0.1 eV, is highest (2.26) at −1.40 eV. Within 1.5 eV of the Fermi level it is lowest (0.20) at −0.10 eV."]}, "run_times": {"this_property": ["Our DFT code, r²SCAN single point with density of states (8 atoms, 576 k-points, 3,600-point k-mesh for the density of states, spin-polarised): 4.0 min on 16 vCPUs (AMD EPYC)."]}}